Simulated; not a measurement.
{"formula": "Pd4Te", "space_group": "P-42_1c", "property": "orbital make-up of the electronic states", "method": {"name": "r²SCAN, with Löwdin's projections of the states", "program": "our DFT code", "known_error": "In our tests on 61 crystals, our DFT code and VASP agreed within 0.05 eV on a centre and 1 point on a share nine times in ten, but another choice of orbitals often changes a share by 10 to 60% of itself, and typically moves a centre by 0.1 eV, or by 0.3 for an early metal's d and 0.7 for a metal's p."}, "notes": ["Our DFT code projects the states on free atoms' orbitals, made orthogonal by Löwdin's method, and our own script averages over energy, so counts and shares are approximate.", "A shell's centre is the mean energy of the middle 80% of its filled states, over all its element's atoms, and its marks are the means around their 10% and 90% points. Its count includes its share of the bonds, so a formally empty shell has one too.", "Energies are from the Fermi level, and states are counted down to −12 eV, or −17 for Te 5s and Te 5p. A shell may have gaps between its marks, so its centre is a mean and needn't be a level. Weight in a distant band can pull a mark far out, and the centre too.", "Densities of states are of both spins, and are converged to about 5%, except beside narrow peaks and in dips. Those at the Fermi level are averaged over about 0.1 eV, so beside a steep edge they take in its tail.", "The rest of the states lies in shells that aren't named, such as most elements' outer s, or in no orbital, as between the atoms. Most metals' empty p shells aren't projected on, so their neighbours' counts and shares take in part of that weight.", "These states are calculated without spin–orbit coupling, which would split Te 5p."], "structure": {"cell": {"a": 5.439, "c": 5.803}, "sites": [["Pd", "8e", 0.1098, 0.2716, 0.3533], ["Te", "2a", 0, 0, 0]], "relaxed_in": "r²SCAN", "starting_structure": "a calculated one from the Alexandria database"}, "values": {"filled_shells": {"Pd 4d": {"electrons_per_atom": 9.4, "centre_eV": -2.59, "lower_mark_eV": -4.5, "upper_mark_eV": -1.0}, "Te 5s": {"electrons_per_atom": 1.6, "centre_eV": -13.1, "lower_mark_eV": -13.6, "upper_mark_eV": -6.2}, "Te 5p": {"electrons_per_atom": 3.8, "centre_eV": -5.44, "lower_mark_eV": -6.8, "upper_mark_eV": -1.2}}, "states_at_the_fermi_level_per_eV_per_atom": 0.4, "mean_states_per_eV_per_atom_in_ranges_from_the_fermi_level": {"−1.5 to 0 eV": 1.28, "−0.3 to 0 eV": 0.45, "0 to 0.3 eV": 0.33, "0 to 1.5 eV": 0.28}, "shares_at_the_fermi_level_percent": {"Pd 4d": 67, "Te 5p": 18, "Te 5s": 2, "the rest": 14}, "states_at_the_fermi_level_per_eV_per_atom_of_its_element": {"Pd 4d": 0.33, "Te 5s": 0.033, "Te 5p": 0.36}}, "ground_state": {"method": "r²SCAN", "program": "our DFT code", "energy_above_hull_meV_per_atom": 40, "magnetic_order": "none"}, "notes_on_the_results": {"notes": ["Within 1.5 eV of the Fermi level the density of states, per eV and atom and averaged over about 0.1 eV, is highest (2.52) at −1.35 eV. Within 1.5 eV of the Fermi level it is lowest (0.051) at +1.25 eV."]}, "run_times": {"this_property": ["Our DFT code, r²SCAN single point with density of states (10 atoms, 294 k-points, 12×12×12 k-mesh for the density of states): 27 s on 16 vCPUs (AMD EPYC)."]}}